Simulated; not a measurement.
{"subject": "A step of wet etching: the Si–N bond of Si(OH)₂–NH in the ring Si(OH)₂NH(SiH₂NH)₂, attacked in water by water, helped by H₃PO₄, with 3 further water molecules", "context": "The cluster is a free molecule that stands for one site of silicon nitride, with no lattice to hold it. The etchant is met in hot phosphoric acid. Clusters and etchants are crossed systematically, so this needn't be a workable etch, and one step's rate isn't a film's etch rate.", "cluster_smiles": "O[Si:1]1(O)N[SiH2]N[SiH2][NH:2]1", "etchant_smiles": "[OH2:3].OP(O)(O)=O", "numbered_atoms": "1 is the centre, 2 leaves it, and 3 or an atom like it attacks. Protons on N, O, S and halogens are free to move, so the names are of the starting forms.", "total_charge": 0, "method": {"search": "A learned potential (OrbMol-v2), with a correction for the solvent that we fitted to DFT, searched at random for the complexes, intermediates and saddles, with protons passing directly or by way of the other molecules. It kept only paths on which the named etchant breaks the named bond, though a water may bind the centre too, and which leave the cluster's other bonds whole. So an attack by another of the molecules, on another bond or on a capping group may be faster. Most of that search ran on a quicker network that we taught to copy the potential, which then refined the lowest. All structures are closed shells, so no path by way of radicals, or of the solid's own electrons and holes, was searched.", "structures_and_vibrations": "B3LYP-D4 in PySCF, in a C-PCM continuum of water with SMD's radii (but at least 2 Å for metals), then converged the lowest candidates, followed each saddle downhill to both its ends by relaxations in short steps, and gave the vibrations, by differences of its forces. Its basis is def2-SVP on H to F, and def2-TZVP on heavier atoms without the main groups' f functions, with diffuse functions on N, chalcogens and halogens. Every structure, vibration and energy here is from DFT or beyond. ", "energies": "Final energies are single points by PySCF, in the def2-TZVPD basis with density fitting, in SMD's continuum of water at 25 °C, with SMD18's radii for Br and I and at least 2 Å for each metal. Elements past Kr have def2's scalar-relativistic core potentials, and there is no other relativity, no spin–orbit coupling and no counterpoise correction. The second continuum is C-PCM, with 1.2 times the van der Waals radii (1.32 Å for H, and at least 2.4 Å for metals) and no surface tensions. The values in a vacuum are on the same structures. There most ions with two or more negative charges don't bind their last electrons, which only the basis holds in. CCSD(T) is a composite estimate of its basis limit in a vacuum, with ωB97M-V's solvation energy added: Hartree–Fock in quadruple zeta, MP2's correlation extrapolated from triple and quadruple zeta (both by PySCF), and Psi4's DLPNO-CCSD(T) less its local MP2 in triple zeta, with its normal cut-offs, but for a tight one on pairs and looser ones on triples. The bases are jun-cc-pV(n+d)Z for H, B to F and Al to Cl, cc-pwCVnZ for the d block, and aug-cc-pwCVnZ less its highest diffuse shell for the heavier p block, with core potentials from Cu on. The d block's outer cores and the heavier p block's d shells are correlated, and other cores are frozen. On 14 small reactions of ours, the local approximation was 0.014 eV (0.6% of their mean size) from canonical CCSD(T) on average, and at most 0.04 eV (3%), and bound every complex a little too weakly.", "charges_and_bond_orders": "Charges, Wiberg's bond orders (both in intrinsic atomic orbitals) and frontier levels are ωB97M-V's in SMD. Atoms are numbered by their lines in that point's own structure, and angles are in degrees.", "free_energies": "A free energy adds to each method's energy the zero-point and thermal terms of a rigid rotor and harmonic oscillator, with Grimme's free-rotor entropy for soft modes, at 1 mol/L. Each state is the lowest arrangement that was found for it, with no symmetry number or entropy of conformers, so values are for one bond. Changes of conformer and of hydrogen bonds, the moves of protons away from an intermediate's centre or within the reactants' and products' complexes, and a metal's uptake of water are all taken to be fast.", "barriers_and_rates": "The barrier is the largest rise in free energy along the path, from the separate reactants, their complex, or any intermediate that is reached before that rise's top. B3LYP-D4, with estimated thermal terms, judges which minima off the path are so reached. But where such a minimum seemed deep enough to raise the barrier, and its way in lay within about 30 kJ/mol of that top, ωB97M-V at 25 °C settles it for all methods. Every method's barrier is along the path that is lowest by ωB97M-V, which needn't be its own lowest. Rates are Eyring's, with no tunnelling or recrossing. The continuum is that of pure water at 25 °C at every temperature, which is a rough stand-in for a hot or concentrated bath, and its own entropy is counted in the energy. Bringing molecules together costs a gas's entropy here, so a barrier from the separate reactants probably grows too fast with temperature, by roughly 15 kJ/mol in 100 K, and these rates give no reliable activation energy."}, "known_errors": "These calculations missed their check against measurements, in every method. On 31 measured rates of molecules in water, ωB97M-V's barriers are 13 kJ/mol (17%) off on average, which is over a hundredfold in rate. It orders 49 of 53 clearly different pairs of molecules' rates rightly, but its differences are about as far off as the measured ones are large. Against 19 etch rates of Si, Ge and their compounds, each taken as one site's barrier, it's 27 kJ/mol (30%) off, and orders only 16 of 21 clear pairs rightly, so it doesn't predict selectivities. Its 22 activation energies are 30 kJ/mol (51%) too low on average. No molecule tested an oxidation, fluoride's attack on Si, or any bond of Si or Ge but Si–O, and nothing tested HfO₂, ZrO₂, a low-k film or any III–V compound but AlN. For Si–N bonds, ωB97M-V's barriers are 38 kJ/mol (40%) too low on average against six etch rates of silicon nitride, and they wrongly make it faster than silica in dilute HF. Water's own path also runs in such a bath, so a barrier above water's doesn't mean that this etchant slows the step. In our own tests, three new searches in place of the one, with an earlier and less thorough way of following them up, moved 102 barriers by 4 kJ/mol (6%) on average, 13 of them by over 10, and by at most 26. Converging and vibrating the structures again in a triple-zeta basis on every atom moved 21 smaller cases' barriers by 1.2 kJ/mol (1.4%) on average, and by at most 4. The forces leave out the grid's response. Adding it, on a finer grid, moved 34 structures' free energies by 0.3 kJ/mol on average (0.4% of a typical barrier), and by at most 3.", "separate_reactants": {"about": "The zero of every level is the cluster alone at 1 mol/L, and the etchant together with its waters at 1 mol/L, each in the continuum.", "cluster": {"centre": "Si2", "centre's_charge": 1.85, "centre's_neighbours": [{"atoms": "Si2–N8", "group": "NH(Si), which leaves", "length_ang": 1.714, "bond_order": 0.77, "charge": -1.21, "hydrogen_bonds_accepted": 0}, {"atoms": "Si2–O1", "group": "OH", "length_ang": 1.651, "bond_order": 0.73, "charge": -0.91, "hydrogen_bonds_accepted": 0, "angle_from_the_leaving_atom": 110}, {"atoms": "Si2–O3", "group": "OH", "length_ang": 1.653, "bond_order": 0.73, "charge": -0.91, "hydrogen_bonds_accepted": 0, "angle_from_the_leaving_atom": 116}, {"atoms": "Si2–N4", "group": "NH(Si)", "length_ang": 1.709, "bond_order": 0.78, "charge": -1.21, "hydrogen_bonds_accepted": 0, "angle_from_the_leaving_atom": 106}], "highest_filled_eV": -9.532, "lowest_empty_eV": 0.694}, "etchant_with_its_waters": {"molecules": "H₃PO₄ + 4 H₂O", "highest_filled_eV": -11.133}}, "mechanism": "associative: the centre takes a new group, and the bond breaks afterwards", "lowest_path_found": [{"point": "the reactants' complex", "molecules": "Si₃H₁₀N₃O₂⁺ + H₂PO₄⁻ + 4 H₂O", "free_energy_at_25_C_kJ_per_mol": {"ωB97M-V": 13.3, "PBE0-D3(BJ)": 5.1, "r²SCAN-D4": 4.2, "LC-ωPBE-D3(BJ)": 9.2, "ωB97M-V in C-PCM": 11.1}, "energy_without_thermal_terms_by_ωB97M-V_kJ_per_mol": -62.3, "centre": "Si2", "centre's_charge": 1.86, "centre's_neighbours": [{"atoms": "Si2–N8", "group": "NH₂(Si), which leaves", "length_ang": 1.841, "bond_order": 0.54, "charge": -0.99, "hydrogen_bonds_accepted": 0}, {"atoms": "Si2–O1", "group": "OH", "length_ang": 1.618, "bond_order": 0.8, "charge": -0.92, "hydrogen_bonds_accepted": 1, "angle_from_the_leaving_atom": 105}, {"atoms": "Si2–O3", "group": "OH", "length_ang": 1.621, "bond_order": 0.82, "charge": -0.91, "hydrogen_bonds_accepted": 0, "angle_from_the_leaving_atom": 106}, {"atoms": "Si2–N4", "group": "NH(Si)", "length_ang": 1.697, "bond_order": 0.81, "charge": -1.2, "hydrogen_bonds_accepted": 0, "angle_from_the_leaving_atom": 107}]}, {"point": "saddle 1", "what": "Between the two ends of its descents, Si2–O16 forms.", "unstable_mode_per_cm": "60i", "that_mode_mostly_changes": ["Si2–O16"], "free_energy_at_25_C_kJ_per_mol": {"PBE0-D3(BJ)": 41.7, "r²SCAN-D4": 37.9, "LC-ωPBE-D3(BJ)": 38.1, "ωB97M-V in C-PCM": 49.5}, "energy_without_thermal_terms_by_ωB97M-V_kJ_per_mol": -28.5, "centre": "Si2", "centre's_charge": 1.85, "centre's_neighbours": [{"atoms": "Si2–N8", "group": "NH(Si), which leaves", "length_ang": 1.705, "bond_order": 0.78, "charge": -1.21, "hydrogen_bonds_accepted": 0}, {"atoms": "Si2–O1", "group": "OH", "length_ang": 1.618, "bond_order": 0.8, "charge": -0.9, "hydrogen_bonds_accepted": 1, "angle_from_the_leaving_atom": 118}, {"atoms": "Si2–O3", "group": "OH", "length_ang": 1.63, "bond_order": 0.79, "charge": -0.89, "hydrogen_bonds_accepted": 0, "angle_from_the_leaving_atom": 115}, {"atoms": "Si2–N4", "group": "NH₂(Si)", "length_ang": 1.866, "bond_order": 0.54, "charge": -0.95, "hydrogen_bonds_accepted": 0, "angle_from_the_leaving_atom": 104}, {"atoms": "Si2–O16", "group": "OH₂", "length_ang": 2.717, "bond_order": 0.1, "charge": -0.81, "hydrogen_bonds_accepted": 0, "angle_from_the_leaving_atom": 80}]}, {"point": "intermediate 1", "what": "an adduct", "molecules": "Si₃H₁₂N₃O₃⁺ + H₂PO₄⁻ + 3 H₂O", "free_energy_at_25_C_kJ_per_mol": {"ωB97M-V": 21.8, "PBE0-D3(BJ)": 20.2, "r²SCAN-D4": 15.3, "LC-ωPBE-D3(BJ)": 17.0, "ωB97M-V in C-PCM": 29.4}, "energy_without_thermal_terms_by_ωB97M-V_kJ_per_mol": -54.9, "note": "It's the same molecule as intermediate 4, but for its conformer and any protons away from the centre, with a like group named as the one that leaves. So no saddle need be crossed between them.", "centre": "Si2", "centre's_charge": 1.8, "centre's_neighbours": [{"atoms": "Si2–N8", "group": "NH(Si), which leaves", "length_ang": 1.729, "bond_order": 0.75, "charge": -1.2, "hydrogen_bonds_accepted": 0}, {"atoms": "Si2–O1", "group": "OH", "length_ang": 1.663, "bond_order": 0.72, "charge": -0.9, "hydrogen_bonds_accepted": 1, "angle_from_the_leaving_atom": 120}, {"atoms": "Si2–O3", "group": "OH", "length_ang": 1.662, "bond_order": 0.73, "charge": -0.91, "hydrogen_bonds_accepted": 0, "angle_from_the_leaving_atom": 121}, {"atoms": "Si2–N4", "group": "NH₂(Si)", "length_ang": 1.975, "bond_order": 0.44, "charge": -0.94, "hydrogen_bonds_accepted": 0, "angle_from_the_leaving_atom": 94}, {"atoms": "Si2–O16", "group": "OH₂", "length_ang": 1.89, "bond_order": 0.43, "charge": -0.72, "hydrogen_bonds_accepted": 0, "angle_from_the_leaving_atom": 89}], "imaginary_modes_counted_as_real_per_cm": ["25i"]}, {"point": "saddle 2", "what": "Between the two ends of its descents, H34 moves from O16 to O14.", "unstable_mode_per_cm": "572i", "that_mode_mostly_changes": ["O16–H34", "O14–H34"], "free_energy_at_25_C_kJ_per_mol": {"ωB97M-V": 16.7, "PBE0-D3(BJ)": 13.4, "r²SCAN-D4": 6.5, "LC-ωPBE-D3(BJ)": 11.3, "ωB97M-V in C-PCM": 19.6}, "energy_without_thermal_terms_by_ωB97M-V_kJ_per_mol": -50.2, "note": "By ωB97M-V, with the thermal terms, it lies under a neighbouring minimum, and so is no barrier from that side.", "centre": "Si2", "centre's_charge": 1.8, "centre's_neighbours": [{"atoms": "Si2–N8", "group": "NH(Si), which leaves", "length_ang": 1.736, "bond_order": 0.74, "charge": -1.2, "hydrogen_bonds_accepted": 0}, {"atoms": "Si2–O1", "group": "OH", "length_ang": 1.677, "bond_order": 0.7, "charge": -0.9, "hydrogen_bonds_accepted": 1, "angle_from_the_leaving_atom": 120}, {"atoms": "Si2–O3", "group": "OH", "length_ang": 1.673, "bond_order": 0.71, "charge": -0.91, "hydrogen_bonds_accepted": 0, "angle_from_the_leaving_atom": 121}, {"atoms": "Si2–N4", "group": "NH₂(Si)", "length_ang": 2.026, "bond_order": 0.4, "charge": -0.94, "hydrogen_bonds_accepted": 0, "angle_from_the_leaving_atom": 92}, {"atoms": "Si2–O16", "group": "OH", "length_ang": 1.798, "bond_order": 0.53, "charge": -0.81, "hydrogen_bonds_accepted": 1, "angle_from_the_leaving_atom": 91}], "other_changing_bonds": [{"atoms": "O14–H34", "length_ang": 1.16, "bond_order": 0.47}, {"atoms": "O16–H34", "length_ang": 1.262, "bond_order": 0.37}], "other_imaginary_modes_counted_as_real_per_cm": ["29i"]}, {"point": "intermediate 2", "what": "an adduct", "molecules": "Si₃H₁₁N₃O₃ + H₃PO₄ + 3 H₂O", "free_energy_at_25_C_kJ_per_mol": {"ωB97M-V": 21.4, "PBE0-D3(BJ)": 18.2, "r²SCAN-D4": 13.0, "LC-ωPBE-D3(BJ)": 17.4, "ωB97M-V in C-PCM": 21.0}, "energy_without_thermal_terms_by_ωB97M-V_kJ_per_mol": -56.1, "note": "It's the same molecule as intermediate 5, but for its conformer and any protons away from the centre, with a like group named as the one that leaves. So no saddle need be crossed between them.", "centre": "Si2", "centre's_charge": 1.8, "centre's_neighbours": [{"atoms": "Si2–N8", "group": "NH(Si), which leaves", "length_ang": 1.737, "bond_order": 0.74, "charge": -1.2, "hydrogen_bonds_accepted": 0}, {"atoms": "Si2–O1", "group": "OH", "length_ang": 1.68, "bond_order": 0.69, "charge": -0.9, "hydrogen_bonds_accepted": 1, "angle_from_the_leaving_atom": 120}, {"atoms": "Si2–O3", "group": "OH", "length_ang": 1.676, "bond_order": 0.71, "charge": -0.91, "hydrogen_bonds_accepted": 0, "angle_from_the_leaving_atom": 121}, {"atoms": "Si2–N4", "group": "NH₂(Si)", "length_ang": 2.049, "bond_order": 0.38, "charge": -0.94, "hydrogen_bonds_accepted": 0, "angle_from_the_leaving_atom": 92}, {"atoms": "Si2–O16", "group": "OH", "length_ang": 1.774, "bond_order": 0.56, "charge": -0.86, "hydrogen_bonds_accepted": 1, "angle_from_the_leaving_atom": 91}]}, {"point": "saddle 3", "what": "Between the two ends of its descents, H26 moves from O14 to N8.", "unstable_mode_per_cm": "646i", "that_mode_mostly_changes": ["N8–H26", "O14–H26"], "free_energy_at_25_C_kJ_per_mol": {"ωB97M-V": 32.0, "PBE0-D3(BJ)": 24.4, "r²SCAN-D4": 20.1, "LC-ωPBE-D3(BJ)": 23.0, "ωB97M-V in C-PCM": 39.8}, "energy_without_thermal_terms_by_ωB97M-V_kJ_per_mol": -38.7, "centre": "Si2", "centre's_charge": 1.82, "centre's_neighbours": [{"atoms": "Si2–N8", "group": "NH(Si), which leaves", "length_ang": 1.801, "bond_order": 0.62, "charge": -1.1, "hydrogen_bonds_accepted": 1}, {"atoms": "Si2–O1", "group": "OH", "length_ang": 1.663, "bond_order": 0.72, "charge": -0.9, "hydrogen_bonds_accepted": 0, "angle_from_the_leaving_atom": 117}, {"atoms": "Si2–O3", "group": "OH", "length_ang": 1.698, "bond_order": 0.68, "charge": -0.96, "hydrogen_bonds_accepted": 0, "angle_from_the_leaving_atom": 98}, {"atoms": "Si2–N4", "group": "NH₂(Si)", "length_ang": 2.087, "bond_order": 0.36, "charge": -0.94, "hydrogen_bonds_accepted": 0, "angle_from_the_leaving_atom": 87}, {"atoms": "Si2–O16", "group": "OH", "length_ang": 1.692, "bond_order": 0.68, "charge": -0.86, "hydrogen_bonds_accepted": 1, "angle_from_the_leaving_atom": 114}], "other_changing_bonds": [{"atoms": "N8–H26", "length_ang": 1.384, "bond_order": 0.34}, {"atoms": "O14–H26", "length_ang": 1.143, "bond_order": 0.49}], "other_imaginary_modes_counted_as_real_per_cm": ["36i"]}, {"point": "intermediate 3", "what": "an adduct", "molecules": "Si₃H₁₂N₃O₃⁺ + H₂PO₄⁻ + 3 H₂O", "free_energy_at_25_C_kJ_per_mol": {"ωB97M-V": 22.6, "PBE0-D3(BJ)": 20.4, "r²SCAN-D4": 18.9, "LC-ωPBE-D3(BJ)": 15.7, "ωB97M-V in C-PCM": 26.9}, "energy_without_thermal_terms_by_ωB97M-V_kJ_per_mol": -62.8, "centre": "Si2", "centre's_charge": 1.83, "centre's_neighbours": [{"atoms": "Si2–N8", "group": "NH₂(Si), which leaves", "length_ang": 1.862, "bond_order": 0.53, "charge": -0.97, "hydrogen_bonds_accepted": 0}, {"atoms": "Si2–O1", "group": "OH", "length_ang": 1.656, "bond_order": 0.73, "charge": -0.89, "hydrogen_bonds_accepted": 0, "angle_from_the_leaving_atom": 115}, {"atoms": "Si2–O3", "group": "OH", "length_ang": 1.696, "bond_order": 0.68, "charge": -0.95, "hydrogen_bonds_accepted": 0, "angle_from_the_leaving_atom": 94}, {"atoms": "Si2–N4", "group": "NH₂(Si)", "length_ang": 2.031, "bond_order": 0.4, "charge": -0.94, "hydrogen_bonds_accepted": 0, "angle_from_the_leaving_atom": 85}, {"atoms": "Si2–O16", "group": "OH", "length_ang": 1.676, "bond_order": 0.71, "charge": -0.86, "hydrogen_bonds_accepted": 1, "angle_from_the_leaving_atom": 115}]}, {"point": "saddle 4", "what": "Between the two ends of its descents, Si2–N8 breaks.", "unstable_mode_per_cm": "161i", "that_mode_mostly_changes": ["Si2–N8"], "free_energy_at_25_C_kJ_per_mol": {"ωB97M-V": 31.8, "PBE0-D3(BJ)": 33.6, "r²SCAN-D4": 28.6, "LC-ωPBE-D3(BJ)": 30.2, "ωB97M-V in C-PCM": 41.5}, "energy_without_thermal_terms_by_ωB97M-V_kJ_per_mol": -49.9, "centre": "Si2", "centre's_charge": 1.87, "centre's_neighbours": [{"atoms": "Si2–N8", "group": "NH₂(Si), which leaves", "length_ang": 2.426, "bond_order": 0.21, "charge": -0.97, "hydrogen_bonds_accepted": 0}, {"atoms": "Si2–O1", "group": "OH", "length_ang": 1.667, "bond_order": 0.71, "charge": -0.92, "hydrogen_bonds_accepted": 0, "angle_from_the_leaving_atom": 173}, {"atoms": "Si2–O3", "group": "OH", "length_ang": 1.642, "bond_order": 0.76, "charge": -0.89, "hydrogen_bonds_accepted": 0, "angle_from_the_leaving_atom": 78}, {"atoms": "Si2–N4", "group": "NH₂(Si)", "length_ang": 1.834, "bond_order": 0.56, "charge": -0.97, "hydrogen_bonds_accepted": 0, "angle_from_the_leaving_atom": 81}, {"atoms": "Si2–O15", "group": "OH", "length_ang": 1.628, "bond_order": 0.79, "charge": -0.88, "hydrogen_bonds_accepted": 1, "angle_from_the_leaving_atom": 83}]}, {"point": "the products' complex", "molecules": "Si₃H₁₂N₃O₃⁺ + H₂PO₄⁻ + 3 H₂O", "free_energy_at_25_C_kJ_per_mol": {"ωB97M-V": -28.2, "PBE0-D3(BJ)": -32.0, "r²SCAN-D4": -36.3, "LC-ωPBE-D3(BJ)": -29.9, "ωB97M-V in C-PCM": -19.4}, "energy_without_thermal_terms_by_ωB97M-V_kJ_per_mol": -108.8, "centre": "Si2", "centre's_charge": 1.88, "centre's_neighbours": [{"atoms": "Si2–N8", "group": "NH₃(Si), which leaves", "length_ang": 4.266, "bond_order": 0, "charge": -0.79, "hydrogen_bonds_accepted": 0}, {"atoms": "Si2–O1", "group": "OH", "length_ang": 1.627, "bond_order": 0.8, "charge": -0.93, "hydrogen_bonds_accepted": 0}, {"atoms": "Si2–O3", "group": "OH", "length_ang": 1.651, "bond_order": 0.7, "charge": -0.9, "hydrogen_bonds_accepted": 1}, {"atoms": "Si2–N4", "group": "NH(Si)", "length_ang": 1.706, "bond_order": 0.79, "charge": -1.2, "hydrogen_bonds_accepted": 0}, {"atoms": "Si2–O15", "group": "OH", "length_ang": 1.652, "bond_order": 0.71, "charge": -0.9, "hydrogen_bonds_accepted": 1}]}], "barrier": {"at_25_C_kJ_per_mol": {"PBE0-D3(BJ)": 41.7, "r²SCAN-D4": 37.9, "LC-ωPBE-D3(BJ)": 38.1, "ωB97M-V in C-PCM": 49.5}, "range_over_the_methods_kJ_per_mol": 11.6, "that_range_as_percent_of_ωB97M-V's_barrier": 29, "by_ωB97M-V_it_runs": "from the separate reactants to saddle 1", "its_parts_by_ωB97M-V_kJ_per_mol": {"energy_in_a_vacuum": 4.5, "the_continuum": -33.0, "zero_point_energy": 13.3, "thermal_enthalpy": 0.1, "minus_T_times_entropy": 55.3}, "the_same_rise_by_the_structures'_B3LYP-D4_kJ_per_mol": 37.1}, "rates": [{"celsius": 25, "log10_of_the_rate_per_second_with_1_mol_per_L_of_etchant": {"ωB97M-V": 5.8, "PBE0-D3(BJ)": 5.5, "r²SCAN-D4": 6.2, "LC-ωPBE-D3(BJ)": 6.1, "ωB97M-V in C-PCM": 4.1}, "log10_of_the_dilute_rate_constant_from_the_separate_reactants_by_ωB97M-V_L_per_mol_s": 5.8}, {"celsius": 80, "barrier_by_ωB97M-V_kJ_per_mol": 51.0, "log10_of_the_rate_per_second_with_1_mol_per_L_of_etchant": {"ωB97M-V": 5.3, "PBE0-D3(BJ)": 5.1, "r²SCAN-D4": 5.7, "LC-ωPBE-D3(BJ)": 5.6, "ωB97M-V in C-PCM": 3.9}}, {"celsius": 160, "barrier_by_ωB97M-V_kJ_per_mol": 66.8, "log10_of_the_rate_per_second_with_1_mol_per_L_of_etchant": {"ωB97M-V": 4.9, "PBE0-D3(BJ)": 4.7, "r²SCAN-D4": 5.2, "LC-ωPBE-D3(BJ)": 5.1, "ωB97M-V in C-PCM": 3.8}}], "another_path": {"mechanism": "associative: the centre takes a new group, and the bond breaks afterwards", "points": ["the reactants' complex", {"point": "saddle 5", "what": "Between the two ends of its descents, Si2–O15 forms.", "unstable_mode_per_cm": "142i", "that_mode_mostly_changes": ["Si2–O15"], "free_energy_at_25_C_kJ_per_mol": {"ωB97M-V": 45.5, "PBE0-D3(BJ)": 45.7, "r²SCAN-D4": 40.7, "LC-ωPBE-D3(BJ)": 47.8, "ωB97M-V in C-PCM": 46.3}, "energy_without_thermal_terms_by_ωB97M-V_kJ_per_mol": -38.5, "centre": "Si2", "centre's_charge": 1.82, "centre's_neighbours": [{"atoms": "Si2–N8", "group": "NH₂(Si), which leaves", "length_ang": 1.905, "bond_order": 0.49, "charge": -0.95, "hydrogen_bonds_accepted": 0}, {"atoms": "Si2–O1", "group": "OH", "length_ang": 1.627, "bond_order": 0.78, "charge": -0.93, "hydrogen_bonds_accepted": 0, "angle_from_the_leaving_atom": 99}, {"atoms": "Si2–O3", "group": "OH", "length_ang": 1.637, "bond_order": 0.77, "charge": -0.9, "hydrogen_bonds_accepted": 1, "angle_from_the_leaving_atom": 92}, {"atoms": "Si2–N4", "group": "NH(Si)", "length_ang": 1.706, "bond_order": 0.81, "charge": -1.19, "hydrogen_bonds_accepted": 0, "angle_from_the_leaving_atom": 98}, {"atoms": "Si2–O15", "group": "OH₂", "length_ang": 2.37, "bond_order": 0.2, "charge": -0.76, "hydrogen_bonds_accepted": 0, "angle_from_the_leaving_atom": 175}]}, {"point": "intermediate 4", "what": "an adduct", "molecules": "Si₃H₁₂N₃O₃⁺ + H₂PO₄⁻ + 3 H₂O", "energy_without_thermal_terms_by_ωB97M-V_kJ_per_mol": -48.2, "note": "It's the same molecule as intermediate 1, but for its conformer and any protons away from the centre, with a like group named as the one that leaves. So no saddle need be crossed between them.", "centre": "Si2", "centre's_charge": 1.81, "centre's_neighbours": [{"atoms": "Si2–N8", "group": "NH₂(Si), which leaves", "length_ang": 1.979, "bond_order": 0.42, "charge": -0.94, "hydrogen_bonds_accepted": 0}, {"atoms": "Si2–O1", "group": "OH", "length_ang": 1.662, "bond_order": 0.73, "charge": -0.91, "hydrogen_bonds_accepted": 0, "angle_from_the_leaving_atom": 86}, {"atoms": "Si2–O3", "group": "OH", "length_ang": 1.655, "bond_order": 0.72, "charge": -0.9, "hydrogen_bonds_accepted": 1, "angle_from_the_leaving_atom": 88}, {"atoms": "Si2–N4", "group": "NH(Si)", "length_ang": 1.722, "bond_order": 0.76, "charge": -1.2, "hydrogen_bonds_accepted": 0, "angle_from_the_leaving_atom": 93}, {"atoms": "Si2–O15", "group": "OH₂", "length_ang": 1.892, "bond_order": 0.43, "charge": -0.72, "hydrogen_bonds_accepted": 0, "angle_from_the_leaving_atom": 175}]}, "intermediate 1", "saddle 2", "intermediate 2", {"point": "intermediate 5", "what": "an adduct", "molecules": "Si₃H₁₁N₃O₃ + H₂PO₄⁻ + H₃O⁺ + 2 H₂O", "energy_without_thermal_terms_by_ωB97M-V_kJ_per_mol": -43.4, "note": "It's the same molecule as intermediate 2, but for its conformer and any protons away from the centre, with a like group named as the one that leaves. So no saddle need be crossed between them.", "centre": "Si2", "centre's_charge": 1.81, "centre's_neighbours": [{"atoms": "Si2–N8", "group": "NH₂(Si), which leaves", "length_ang": 2.071, "bond_order": 0.37, "charge": -0.94, "hydrogen_bonds_accepted": 0}, {"atoms": "Si2–O1", "group": "OH", "length_ang": 1.678, "bond_order": 0.71, "charge": -0.92, "hydrogen_bonds_accepted": 0, "angle_from_the_leaving_atom": 82}, {"atoms": "Si2–O3", "group": "OH", "length_ang": 1.68, "bond_order": 0.68, "charge": -0.89, "hydrogen_bonds_accepted": 1, "angle_from_the_leaving_atom": 85}, {"atoms": "Si2–N4", "group": "NH(Si)", "length_ang": 1.726, "bond_order": 0.76, "charge": -1.19, "hydrogen_bonds_accepted": 0, "angle_from_the_leaving_atom": 91}, {"atoms": "Si2–O16", "group": "OH", "length_ang": 1.768, "bond_order": 0.56, "charge": -0.85, "hydrogen_bonds_accepted": 1, "angle_from_the_leaving_atom": 176}]}, {"point": "saddle 6", "what": "Between the two ends of its descents, Si2–N8 breaks.", "unstable_mode_per_cm": "125i", "that_mode_mostly_changes": ["Si2–N8"], "free_energy_at_25_C_kJ_per_mol": {"ωB97M-V": 41.1, "PBE0-D3(BJ)": 35.3, "r²SCAN-D4": 28.1, "ωB97M-V in C-PCM": 46.1}, "energy_without_thermal_terms_by_ωB97M-V_kJ_per_mol": -38.8, "centre": "Si2", "centre's_charge": 1.83, "centre's_neighbours": [{"atoms": "Si2–N8", "group": "NH₂(Si), which leaves", "length_ang": 2.326, "bond_order": 0.26, "charge": -0.97, "hydrogen_bonds_accepted": 0}, {"atoms": "Si2–O1", "group": "OH", "length_ang": 1.672, "bond_order": 0.7, "charge": -0.87, "hydrogen_bonds_accepted": 1, "angle_from_the_leaving_atom": 84}, {"atoms": "Si2–O3", "group": "OH", "length_ang": 1.656, "bond_order": 0.72, "charge": -0.89, "hydrogen_bonds_accepted": 1, "angle_from_the_leaving_atom": 80}, {"atoms": "Si2–N4", "group": "NH(Si)", "length_ang": 1.724, "bond_order": 0.78, "charge": -1.19, "hydrogen_bonds_accepted": 0, "angle_from_the_leaving_atom": 87}, {"atoms": "Si2–O15", "group": "OH", "length_ang": 1.721, "bond_order": 0.61, "charge": -0.87, "hydrogen_bonds_accepted": 1, "angle_from_the_leaving_atom": 174}]}, "the products' complex"], "barrier_at_25_C_kJ_per_mol": {"ωB97M-V": 45.5, "PBE0-D3(BJ)": 45.7, "r²SCAN-D4": 40.7, "LC-ωPBE-D3(BJ)": 47.8, "ωB97M-V in C-PCM": 46.3}}, "a_third_path": {"mechanism": "associative: the centre takes a new group, and the bond breaks afterwards", "points": ["the reactants' complex", "saddle 5", "intermediate 4", "intermediate 1", "saddle 2", "intermediate 2", "saddle 3", "intermediate 3", "saddle 4", "the products' complex"], "barrier_at_25_C_kJ_per_mol": {"ωB97M-V": 45.5, "PBE0-D3(BJ)": 45.7, "r²SCAN-D4": 40.7, "LC-ωPBE-D3(BJ)": 47.8, "ωB97M-V in C-PCM": 46.3}}, "other_minima": [{"point": "intermediate 6", "what": "an adduct", "molecules": "Si₃H₁₂PN₃O₆ + 4 H₂O", "free_energy_at_25_C_kJ_per_mol": {"ωB97M-V": 8.9, "PBE0-D3(BJ)": 8.1, "r²SCAN-D4": 6.0, "LC-ωPBE-D3(BJ)": 0.8, "ωB97M-V in C-PCM": 14.4}, "energy_without_thermal_terms_by_ωB97M-V_kJ_per_mol": -75.5, "centre": "Si2", "centre's_charge": 1.82, "centre's_neighbours": [{"atoms": "Si2–N8", "group": "NH₂(Si), which leaves", "length_ang": 1.856, "bond_order": 0.53, "charge": -0.96, "hydrogen_bonds_accepted": 0}, {"atoms": "Si2–O1", "group": "OH", "length_ang": 1.654, "bond_order": 0.73, "charge": -0.89, "hydrogen_bonds_accepted": 0, "angle_from_the_leaving_atom": 114}, {"atoms": "Si2–O3", "group": "OH", "length_ang": 1.649, "bond_order": 0.78, "charge": -0.9, "hydrogen_bonds_accepted": 0, "angle_from_the_leaving_atom": 117}, {"atoms": "Si2–N4", "group": "NH₂(Si)", "length_ang": 1.999, "bond_order": 0.42, "charge": -0.94, "hydrogen_bonds_accepted": 0, "angle_from_the_leaving_atom": 87}, {"atoms": "Si2–O14", "group": "O(P)", "length_ang": 1.737, "bond_order": 0.58, "charge": -1.0, "hydrogen_bonds_accepted": 0, "angle_from_the_leaving_atom": 91}]}, {"point": "intermediate 7", "what": "an adduct", "molecules": "Si₃H₁₂PN₃O₆ + 4 H₂O", "free_energy_at_25_C_kJ_per_mol": {"ωB97M-V": 7.0, "PBE0-D3(BJ)": 7.9, "r²SCAN-D4": 4.6, "LC-ωPBE-D3(BJ)": 6.5, "ωB97M-V in C-PCM": 9.8}, "energy_without_thermal_terms_by_ωB97M-V_kJ_per_mol": -77.9, "centre": "Si2", "centre's_charge": 1.8, "centre's_neighbours": [{"atoms": "Si2–N8", "group": "NH(Si), which leaves", "length_ang": 1.748, "bond_order": 0.72, "charge": -1.19, "hydrogen_bonds_accepted": 1}, {"atoms": "Si2–O1", "group": "OH", "length_ang": 1.661, "bond_order": 0.73, "charge": -0.93, "hydrogen_bonds_accepted": 0, "angle_from_the_leaving_atom": 119}, {"atoms": "Si2–O3", "group": "OH", "length_ang": 1.667, "bond_order": 0.72, "charge": -0.92, "hydrogen_bonds_accepted": 0, "angle_from_the_leaving_atom": 119}, {"atoms": "Si2–N4", "group": "NH₂(Si)", "length_ang": 2.018, "bond_order": 0.4, "charge": -0.95, "hydrogen_bonds_accepted": 0, "angle_from_the_leaving_atom": 93}, {"atoms": "Si2–O14", "group": "O(P)", "length_ang": 1.806, "bond_order": 0.5, "charge": -0.99, "hydrogen_bonds_accepted": 0, "angle_from_the_leaving_atom": 92}]}], "ways_into_side_wells": [{"from": "the reactants' complex", "to": "intermediate 7", "point": "saddle 7", "what": "Between the two ends of its descents, Si2–O14 forms.", "unstable_mode_per_cm": "99i", "that_mode_mostly_changes": ["Si2–O14"], "free_energy_at_25_C_kJ_per_mol": {"ωB97M-V": 33.2, "PBE0-D3(BJ)": 33.1, "r²SCAN-D4": 29.5, "LC-ωPBE-D3(BJ)": 32.7, "ωB97M-V in C-PCM": 37.0}, "energy_without_thermal_terms_by_ωB97M-V_kJ_per_mol": -40.3, "centre": "Si2", "centre's_charge": 1.82, "centre's_neighbours": [{"atoms": "Si2–N8", "group": "NH(Si), which leaves", "length_ang": 1.712, "bond_order": 0.78, "charge": -1.2, "hydrogen_bonds_accepted": 0}, {"atoms": "Si2–O1", "group": "OH", "length_ang": 1.626, "bond_order": 0.79, "charge": -0.92, "hydrogen_bonds_accepted": 0, "angle_from_the_leaving_atom": 120}, {"atoms": "Si2–O3", "group": "OH", "length_ang": 1.629, "bond_order": 0.8, "charge": -0.93, "hydrogen_bonds_accepted": 0, "angle_from_the_leaving_atom": 119}, {"atoms": "Si2–N4", "group": "NH₂(Si)", "length_ang": 1.891, "bond_order": 0.5, "charge": -0.95, "hydrogen_bonds_accepted": 0, "angle_from_the_leaving_atom": 99}, {"atoms": "Si2–O14", "group": "O(P)", "length_ang": 2.426, "bond_order": 0.17, "charge": -1.02, "hydrogen_bonds_accepted": 1, "angle_from_the_leaving_atom": 79}]}, {"from": "intermediate 7", "to": "intermediate 6", "point": "saddle 8", "what": "Between the two ends of its descents, H37 moves from O13 to N8.", "unstable_mode_per_cm": "777i", "that_mode_mostly_changes": ["N8–H37", "O13–H37"], "free_energy_at_25_C_kJ_per_mol": {"ωB97M-V": 28.2, "PBE0-D3(BJ)": 22.9, "r²SCAN-D4": 20.1, "LC-ωPBE-D3(BJ)": 20.7, "ωB97M-V in C-PCM": 28.3}, "energy_without_thermal_terms_by_ωB97M-V_kJ_per_mol": -41.1, "centre": "Si2", "centre's_charge": 1.82, "centre's_neighbours": [{"atoms": "Si2–N8", "group": "NH(Si), which leaves", "length_ang": 1.789, "bond_order": 0.62, "charge": -1.12, "hydrogen_bonds_accepted": 1}, {"atoms": "Si2–O1", "group": "OH", "length_ang": 1.639, "bond_order": 0.79, "charge": -0.92, "hydrogen_bonds_accepted": 0, "angle_from_the_leaving_atom": 117}, {"atoms": "Si2–O3", "group": "OH", "length_ang": 1.659, "bond_order": 0.73, "charge": -0.89, "hydrogen_bonds_accepted": 0, "angle_from_the_leaving_atom": 114}, {"atoms": "Si2–N4", "group": "NH₂(Si)", "length_ang": 2.042, "bond_order": 0.39, "charge": -0.94, "hydrogen_bonds_accepted": 0, "angle_from_the_leaving_atom": 90}, {"atoms": "Si2–O14", "group": "O(P)", "length_ang": 1.798, "bond_order": 0.52, "charge": -0.98, "hydrogen_bonds_accepted": 0, "angle_from_the_leaving_atom": 95}], "other_changing_bonds": [{"atoms": "N8–H37", "length_ang": 1.379, "bond_order": 0.34}, {"atoms": "O13–H37", "length_ang": 1.151, "bond_order": 0.49}]}], "net_reaction": {"about": "That bond's reaction with the neutral reagent, between separate molecules in the continuum with no explicit water, each at 1 mol/L but for water, which is pure. Against eight measured equilibria, ωB97M-V's net reactions are 28 kJ/mol (109%) too favourable for the four in which HF replaces a borate's OH, and 6 (47%) off on average for the rest.", "smiles": "O + O[Si]1(O)N[SiH2]N[SiH2]N1 >> N[SiH2]N[SiH2]N[Si](O)(O)O", "free_energy_at_25_C_kJ_per_mol": {"ωB97M-V": -29.1, "PBE0-D3(BJ)": -30.7, "r²SCAN-D4": -36.7, "LC-ωPBE-D3(BJ)": -25.5, "CCSD(T)": -25.2, "ωB97M-V in C-PCM": -32.7}, "energy_without_thermal_terms_by_ωB97M-V_kJ_per_mol": -65.5}, "other_saddles_or_held_points": {"about": "These are the structures' own B3LYP-D4 energies, with no thermal terms, above the reactants' complex. None is on the paths above.", "list": [{"between": ["intermediate 5", "intermediate 3"], "is_a_saddle": true, "energy_kJ_per_mol": 38.9, "changing_bonds_ang": ["N–H 1.35", "O–H 1.17"]}, {"between": ["the products' complex", "intermediate 4"], "is_a_saddle": true, "energy_kJ_per_mol": 43.0, "changing_bonds_ang": ["Si–N 2.50", "O–H 1.50", "O–H 1.04"]}]}, "starts_in_the_search": 9740, "series": ["Si(OH)₂ in a ring of NH and SiH₂, in which what changes is the ring's size", "Si(OH)₂–NH in the ring Si(OH)₂NH(SiH₂NH)₂ with each etchant"], "structures_ang": {"the separate cluster": ["O 2.888 0.166 -0.061", "Si 1.326 0.661 0.145", "O 1.618 2.244 0.519", "N 0.466 -0.119 1.399", "Si -0.906 -1.169 1.276", "N -1.825 -0.669 -0.099", "Si -1.240 0.029 -1.561", "N 0.431 0.388 -1.290", "H 3.028 -0.765 -0.286", "H 0.852 2.788 0.754", "H 0.819 0.038 2.346", "H -0.475 -2.589 1.155", "H -1.737 -1.056 2.500", "H -2.838 -0.775 -0.021", "H -1.320 -0.876 -2.740", "H -2.066 1.223 -1.889", "H 0.979 0.482 -2.148"], "the reactants' complex": ["O 0.358 -1.249 -1.297", "Si 1.138 -1.843 -0.010", "O 2.733 -2.022 -0.238", "N 0.429 -3.264 0.587", "Si -1.275 -3.341 0.931", "N -1.671 -1.716 1.395", "Si -0.630 -0.669 2.253", "N 0.943 -0.565 1.299", "O 3.509 0.530 -0.852", "O 0.680 2.489 -2.350", "P 0.117 2.131 -0.907", "O -0.628 3.475 -0.548", "O 1.265 1.849 0.041", "O -0.870 0.979 -0.995", "O 1.992 0.316 -3.171", "O -2.625 3.190 1.111", "O -3.251 0.681 0.198", "H -0.189 -0.398 -1.211", "H 3.199 -1.179 -0.474", "H 1.023 -4.060 0.825", "H -1.462 -4.347 2.002", "H -2.131 -3.689 -0.226", "H -2.479 -1.261 0.958", "H -0.190 -1.220 3.548", "H -1.169 0.694 2.352", "H 1.736 -0.648 1.953", "H 2.802 1.126 -0.498", "H 4.356 0.941 -0.627", "H 1.191 1.716 -2.745", "H -1.399 3.383 0.105", "H 1.057 0.400 0.869", "H 2.731 0.384 -2.527", "H 1.415 -0.361 -2.765", "H -3.003 2.315 0.843", "H -3.329 3.838 0.952", "H -3.961 0.634 -0.460", "H -2.410 0.761 -0.323"], "saddle 1": ["O 1.021 -0.568 -0.612", "Si 0.672 0.452 -1.818", "O 0.610 -0.126 -3.341", "N 2.342 1.280 -1.910", "Si 2.421 3.067 -1.439", "N 1.348 3.285 -0.135", "Si -0.348 2.926 -0.236", "N -0.404 1.734 -1.493", "O 1.566 0.360 2.004", "O -2.613 -2.063 2.402", "P -1.666 -1.139 1.520", "O -0.972 -0.196 2.609", "O -0.580 -1.971 0.856", "O -2.543 -0.353 0.592", "O -1.345 -3.615 4.147", "O -1.707 -0.849 -1.984", "O -1.105 -3.518 -1.307", "H 0.343 -1.136 -0.118", "H -0.219 -0.576 -3.570", "H 2.708 1.171 -2.868", "H 2.020 3.738 -2.688", "H 3.814 3.335 -1.049", "H 1.741 3.567 0.765", "H -1.196 4.058 -0.677", "H -0.796 2.484 1.102", "H -1.262 1.718 -2.049", "H -0.515 -3.942 3.763", "H 1.568 0.117 1.054", "H -2.128 -2.640 3.062", "H -0.023 0.050 2.399", "H 2.995 0.742 -1.322", "H 1.785 1.304 2.023", "H -1.070 -3.116 4.933", "H -2.079 -0.615 -1.098", "H -1.564 -1.818 -1.918", "H -0.947 -3.061 -0.443", "H -1.875 -4.086 -1.156"], "intermediate 1": ["O 1.069 -0.573 -0.345", "Si 0.449 0.392 -1.548", "O 0.690 -0.039 -3.135", "N 2.221 1.260 -1.634", "Si 2.294 2.974 -2.206", "N 1.479 3.864 -0.998", "Si -0.025 3.328 -0.332", "N -0.389 1.852 -1.149", "O 1.310 0.506 2.207", "O -2.700 -2.369 2.373", "P -1.597 -1.475 1.670", "O -0.958 -0.689 2.902", "O -0.527 -2.319 1.006", "O -2.314 -0.527 0.736", "O -1.794 -4.187 4.066", "O -1.207 -0.518 -1.560", "O -0.954 -3.136 -1.541", "H 0.495 -1.273 0.060", "H -0.056 -0.456 -3.590", "H 2.794 0.645 -2.227", "H 1.654 2.958 -3.535", "H 3.705 3.399 -2.295", "H 1.994 4.607 -0.523", "H -1.159 4.251 -0.579", "H 0.135 3.193 1.141", "H -1.392 1.774 -1.327", "H -1.040 -4.663 3.683", "H 1.347 0.217 1.266", "H -2.341 -3.052 3.016", "H -0.102 -0.210 2.675", "H 2.655 1.202 -0.705", "H 1.189 1.468 2.172", "H -1.439 -3.775 4.871", "H -1.710 -0.466 -0.662", "H -1.147 -1.508 -1.735", "H -0.851 -3.019 -0.561", "H -1.777 -3.634 -1.659"], "saddle 2": ["O 1.143 -0.576 -0.388", "Si 0.411 0.383 -1.553", "O 0.686 0.026 -3.164", "N 2.209 1.309 -1.659", "Si 2.253 3.009 -2.244", "N 1.450 3.902 -1.028", "Si 0.000 3.324 -0.282", "N -0.390 1.850 -1.082", "O 1.309 0.462 2.174", "O -2.676 -2.404 2.294", "P -1.525 -1.569 1.627", "O -0.937 -0.725 2.828", "O -0.457 -2.404 0.976", "O -2.238 -0.629 0.635", "O -1.982 -4.079 4.176", "O -1.152 -0.505 -1.525", "O -0.859 -3.219 -1.617", "H 0.602 -1.307 -0.010", "H -0.053 -0.409 -3.612", "H 2.774 0.690 -2.254", "H 1.592 2.983 -3.563", "H 3.653 3.466 -2.368", "H 1.955 4.675 -0.592", "H -1.160 4.236 -0.446", "H 0.249 3.182 1.180", "H -1.403 1.749 -1.176", "H -1.170 -4.558 3.941", "H 1.368 0.189 1.227", "H -2.386 -3.043 3.023", "H -0.072 -0.241 2.611", "H 2.651 1.258 -0.734", "H 1.189 1.424 2.154", "H -1.765 -3.620 5.003", "H -1.744 -0.545 -0.411", "H -1.091 -1.462 -1.771", "H -0.759 -3.090 -0.643", "H -1.674 -3.733 -1.725"], "intermediate 2": ["O 0.952 -0.596 -0.815", "Si 0.254 0.521 -1.857", "O 0.587 0.371 -3.493", "N 2.102 1.405 -1.805", "Si 2.218 3.151 -2.206", "N 1.399 3.936 -0.927", "Si -0.076 3.320 -0.264", "N -0.499 1.949 -1.216", "O 1.258 0.224 1.793", "O -2.904 -2.276 1.964", "P -1.789 -1.475 1.218", "O -1.172 -0.534 2.320", "O -0.738 -2.308 0.548", "O -2.592 -0.606 0.199", "O -1.959 -3.998 3.622", "O -1.318 -0.294 -1.961", "O 0.326 -4.250 2.169", "H 0.353 -1.302 -0.479", "H -0.142 0.017 -4.023", "H 2.664 0.830 -2.443", "H 1.605 3.289 -3.542", "H 3.633 3.581 -2.238", "H 1.906 4.655 -0.409", "H -1.207 4.278 -0.341", "H 0.149 3.018 1.177", "H -1.513 1.890 -1.326", "H -1.082 -4.176 3.189", "H 1.292 0.001 0.831", "H -2.560 -2.938 2.669", "H -0.224 -0.210 2.133", "H 2.508 1.243 -0.876", "H 1.334 1.191 1.836", "H -1.749 -3.621 4.491", "H -2.104 -0.466 -0.710", "H -1.315 -1.151 -2.413", "H 0.018 -3.584 1.507", "H 0.387 -5.086 1.682"], "saddle 3": ["O -0.848 -3.143 1.003", "Si 0.146 -1.810 1.000", "O 0.860 -2.153 2.502", "N -0.668 -1.534 -0.901", "Si -2.443 -1.545 -1.116", "N -3.038 -0.493 0.100", "Si -2.344 -0.055 1.611", "N -0.591 -0.227 1.441", "O 2.475 -0.004 3.181", "O 2.137 3.005 -1.053", "P 1.833 1.719 -0.219", "O 2.301 0.530 -1.165", "O 2.559 1.743 1.081", "O 0.285 1.598 -0.071", "O 0.936 3.256 -3.311", "O 1.590 -1.687 0.127", "O -1.264 1.990 -2.358", "H -0.789 -3.663 1.819", "H 1.481 -1.459 2.821", "H -0.245 -2.288 -1.455", "H -2.874 -2.954 -1.033", "H -2.787 -1.003 -2.451", "H -3.951 -0.074 -0.092", "H -2.795 -0.906 2.739", "H -2.655 1.358 1.920", "H -0.117 0.775 0.611", "H 3.400 -0.223 3.365", "H 2.507 0.608 2.404", "H -0.268 -0.672 -1.288", "H 2.077 -0.365 -0.779", "H -0.787 1.736 -1.536", "H 1.684 3.091 -1.970", "H 1.357 2.730 -4.008", "H 2.370 -1.884 0.671", "H -1.436 1.159 -2.826", "H 0.083 2.790 -3.104", "H -0.178 0.054 2.340"], "intermediate 3": ["O -0.873 -3.161 0.864", "Si 0.209 -1.909 0.930", "O 0.863 -2.358 2.429", "N -0.611 -1.370 -0.848", "Si -2.398 -1.379 -1.021", "N -2.981 -0.527 0.355", "Si -2.264 -0.272 1.890", "N -0.483 -0.300 1.561", "O 1.978 0.168 3.053", "O 2.296 2.876 -1.282", "P 1.894 1.616 -0.415", "O 2.526 0.407 -1.267", "O 2.562 1.732 0.923", "O 0.386 1.423 -0.383", "O 1.008 3.199 -3.540", "O 1.653 -1.791 0.089", "O -1.240 2.222 -2.384", "H -0.857 -3.742 1.641", "H 1.430 -1.672 2.832", "H -0.195 -2.006 -1.539", "H -2.818 -2.786 -1.146", "H -2.768 -0.633 -2.243", "H -3.881 -0.059 0.219", "H -2.484 -1.330 2.895", "H -2.622 1.055 2.423", "H -0.236 0.467 0.876", "H 2.214 0.643 3.862", "H 2.228 0.765 2.299", "H -0.236 -0.436 -1.081", "H 2.260 -0.468 -0.885", "H -0.689 1.866 -1.638", "H 1.824 2.975 -2.172", "H 1.324 2.611 -4.242", "H 2.425 -2.054 0.615", "H -1.623 1.446 -2.818", "H 0.125 2.835 -3.266", "H 0.053 -0.054 2.413"], "saddle 4": ["O 1.927 2.847 1.160", "Si 1.545 1.244 0.907", "O 3.011 0.511 0.794", "N 0.756 1.588 -0.713", "Si 1.663 1.164 -2.242", "N 1.641 -0.543 -2.353", "Si 1.806 -1.723 -1.090", "N 0.951 -1.021 0.271", "O -0.528 -1.320 2.926", "O -4.113 1.059 0.372", "P -2.613 0.579 0.649", "O -2.594 -0.795 1.264", "O -1.865 0.759 -0.646", "O -2.121 1.667 1.717", "O 0.515 0.962 2.136", "O -1.968 -2.929 -0.427", "O -1.497 -1.118 -2.576", "H 2.222 3.100 2.046", "H 3.770 1.109 0.896", "H -0.229 1.192 -0.732", "H 0.925 1.776 -3.361", "H 2.984 1.797 -2.054", "H 1.768 -0.905 -3.303", "H 3.194 -1.984 -0.658", "H 1.203 -2.980 -1.588", "H 1.159 -1.513 1.144", "H -1.347 -1.198 2.378", "H -0.819 -1.248 3.848", "H -4.735 0.867 1.095", "H -1.752 -2.441 -1.249", "H 0.602 2.608 -0.731", "H -1.176 1.538 1.979", "H 0.223 0.053 2.446", "H -2.206 -2.209 0.199", "H -0.066 -1.064 0.160", "H -1.684 -0.422 -1.899", "H -0.550 -1.007 -2.765"], "the products' complex": ["O -1.626 -1.000 -2.478", "Si -0.954 -0.966 -0.996", "O 0.666 -0.661 -1.081", "N -1.104 -2.454 -0.175", "Si 0.082 -3.194 0.848", "N 0.469 -2.271 2.277", "Si 1.681 -1.121 2.581", "N 0.961 0.585 2.486", "O 1.656 0.181 -3.376", "O 0.625 2.474 -2.383", "P 0.726 2.843 -0.917", "O -0.740 2.804 -0.266", "O 1.528 1.664 -0.159", "O 1.354 4.143 -0.553", "O -1.658 0.278 -0.166", "O -1.608 1.466 -3.530", "O -1.875 0.201 2.525", "H -1.698 -0.112 -2.928", "H 1.077 -0.531 -1.985", "H -2.053 -2.817 -0.066", "H 1.355 -3.358 0.118", "H -0.484 -4.487 1.287", "H -0.210 -2.383 3.036", "H 2.194 -1.171 3.961", "H 2.723 -1.154 1.544", "H 1.142 1.062 1.578", "H 1.326 1.206 3.219", "H 1.377 1.085 -3.075", "H 2.624 0.207 -3.415", "H -1.156 1.899 -0.285", "H 1.269 0.758 -0.495", "H -2.129 -0.654 2.908", "H -1.769 0.194 0.816", "H -2.369 1.997 -3.251", "H -0.821 1.889 -3.093", "H -0.077 0.551 2.600", "H -2.503 0.845 2.890"], "saddle 5": ["O -0.621 0.777 -1.442", "Si 0.114 -0.578 -0.922", "O 0.899 -0.515 0.513", "N -0.426 -2.061 -1.569", "Si -0.035 -3.081 -2.912", "N 1.665 -2.886 -3.179", "Si 2.692 -1.945 -2.196", "N 1.737 -0.416 -1.906", "O -0.336 2.947 0.108", "O 0.691 1.866 3.493", "P -0.735 1.215 3.216", "O -1.580 2.125 2.365", "O -1.400 1.225 4.674", "O -0.563 -0.206 2.731", "O -1.807 -0.895 0.429", "O -3.428 1.326 0.524", "O 2.033 1.995 1.211", "H -0.545 1.607 -0.898", "H 0.390 -0.447 1.366", "H -1.238 -2.402 -1.052", "H -0.427 -4.461 -2.537", "H -0.748 -2.732 -4.167", "H 2.045 -3.209 -4.071", "H 3.938 -1.599 -2.904", "H 2.947 -2.463 -0.840", "H 2.306 0.283 -1.408", "H -0.639 3.812 -0.205", "H -0.844 2.750 0.939", "H 1.266 1.924 2.664", "H 1.530 0.022 -2.815", "H -1.008 0.590 5.297", "H -2.457 -0.165 0.284", "H -1.528 -0.753 1.365", "H -2.831 1.633 1.251", "H -4.277 1.142 0.953", "H 1.340 2.500 0.729", "H 1.876 1.075 0.912"], "intermediate 4": ["O -0.641 1.476 -2.300", "Si -0.184 0.101 -1.485", "O 0.801 0.262 -0.165", "N -0.634 -1.467 -2.037", "Si 0.246 -2.943 -2.142", "N 1.931 -2.552 -2.103", "Si 2.746 -1.062 -2.287", "N 1.445 0.140 -2.607", "O -1.921 -1.726 1.263", "O 1.048 1.755 3.231", "P -0.086 0.640 3.359", "O -1.451 1.271 3.347", "O 0.235 0.007 4.798", "O 0.158 -0.465 2.359", "O -1.776 0.207 -0.468", "O -1.967 2.380 0.979", "O 0.808 2.893 0.850", "H -1.521 1.830 -2.109", "H 0.487 -0.007 0.738", "H -1.645 -1.616 -2.053", "H -0.048 -3.869 -1.016", "H -0.135 -3.660 -3.388", "H 2.541 -3.360 -1.951", "H 3.663 -1.046 -3.450", "H 3.477 -0.605 -1.089", "H 1.834 1.087 -2.516", "H -1.174 -1.339 1.796", "H -2.697 -1.696 1.843", "H 0.999 2.256 2.357", "H 1.138 0.082 -3.586", "H 0.006 0.584 5.546", "H -1.906 1.058 0.063", "H -1.926 -0.561 0.178", "H -1.872 2.020 1.907", "H -2.785 2.899 0.960", "H -0.170 2.965 0.821", "H 0.978 2.061 0.356"], "intermediate 5": ["O 0.764 1.746 -2.928", "Si 0.374 0.923 -1.519", "O 1.151 -0.544 -1.259", "N -0.997 1.307 -0.545", "Si -2.649 0.837 -0.420", "N -2.834 -0.764 -1.055", "Si -1.886 -1.490 -2.277", "N -0.818 -0.161 -2.820", "O 3.442 -0.680 0.188", "O 0.246 -2.192 0.637", "P 0.385 -1.657 2.129", "O 0.457 -3.025 2.963", "O 1.692 -0.896 2.271", "O -0.853 -0.954 2.591", "O -0.802 1.677 3.090", "O 1.444 1.892 -0.497", "O 1.533 1.632 2.009", "H 1.327 2.523 -2.797", "H 2.039 -0.500 -0.820", "H -0.752 1.968 0.194", "H -3.541 1.777 -1.156", "H -3.065 0.878 1.003", "H -3.703 -1.241 -0.806", "H -2.712 -1.958 -3.415", "H -1.004 -2.591 -1.846", "H -1.356 0.531 -3.355", "H 3.911 -1.507 0.004", "H 2.901 -0.861 0.995", "H 0.545 -1.560 -0.081", "H 1.236 -3.574 2.769", "H -0.133 -0.523 -3.493", "H -1.524 2.120 2.619", "H -0.921 0.703 2.915", "H 1.487 1.768 0.975", "H 2.360 1.973 -0.801", "H 0.604 1.808 2.396", "H 1.653 0.617 2.142"], "saddle 6": ["O -0.795 0.997 -1.434", "Si -0.653 -0.484 -0.673", "O 0.508 -0.593 0.504", "N -1.254 -1.899 -1.452", "Si -1.061 -2.743 -2.945", "N 0.615 -3.141 -3.107", "Si 1.831 -2.376 -2.171", "N 1.252 -0.711 -1.989", "O -0.952 3.171 0.283", "O 0.207 2.175 3.685", "P -0.715 0.999 3.475", "O -1.836 1.400 2.411", "O -1.502 0.866 4.870", "O -0.111 -0.317 3.075", "O -1.965 -0.236 0.411", "O 2.547 1.162 0.561", "O 1.257 3.128 1.603", "H -0.215 1.208 -2.177", "H 0.209 -0.538 1.456", "H -2.034 -2.284 -0.915", "H -1.923 -3.949 -2.882", "H -1.495 -1.938 -4.119", "H 0.913 -3.670 -3.928", "H 3.122 -2.459 -2.894", "H 2.005 -2.898 -0.799", "H 1.915 -0.104 -1.498", "H -1.457 2.776 1.021", "H -0.910 2.444 -0.384", "H 0.868 2.752 2.497", "H 1.121 -0.289 -2.916", "H -2.106 0.105 4.908", "H -1.924 0.734 1.647", "H -2.836 -0.149 -0.002", "H 1.846 0.457 0.569", "H 3.270 0.820 1.110", "H 0.431 3.209 0.998", "H 1.827 2.375 1.203"], "intermediate 6": ["O -1.991 -1.284 -1.253", "Si -0.524 -0.522 -1.280", "O 0.562 -0.428 -2.518", "N -1.494 0.965 -2.198", "Si -3.082 1.511 -1.538", "N -2.849 1.662 0.160", "Si -1.714 0.909 1.202", "N -0.274 0.657 0.132", "O 0.634 -3.313 2.997", "O 2.604 -2.017 -1.349", "P 1.822 -1.920 -0.072", "O 1.938 -3.291 0.713", "O 2.174 -0.745 0.833", "O 0.272 -1.796 -0.410", "O 0.861 2.786 -1.297", "O 3.116 1.479 -0.480", "O 0.938 -0.624 3.241", "H -1.992 -2.148 -0.814", "H 1.351 -1.002 -2.400", "H -0.835 1.755 -2.270", "H -3.405 2.837 -2.105", "H -4.076 0.515 -1.974", "H -3.451 2.357 0.609", "H -1.341 1.816 2.301", "H -2.068 -0.433 1.699", "H 0.049 1.578 -0.249", "H 0.661 -2.343 3.207", "H -0.305 -3.522 2.869", "H -1.624 0.646 -3.167", "H 1.430 -3.325 1.587", "H 1.478 -0.619 2.410", "H 1.744 2.402 -1.057", "H 0.855 3.680 -0.924", "H 3.659 1.150 -1.212", "H 2.804 0.664 -0.010", "H 1.539 -0.336 3.945", "H 0.538 0.301 0.672"], "intermediate 7": ["O 1.580 -1.344 0.682", "Si 0.032 -1.424 0.084", "O -1.056 -2.535 0.685", "N 0.716 -2.973 -1.014", "Si -0.245 -3.533 -2.426", "N -0.179 -2.219 -3.517", "Si -0.233 -0.556 -3.049", "N -0.390 -0.486 -1.329", "O 2.335 1.183 1.705", "O -2.454 1.459 0.859", "P -1.856 0.343 1.810", "O -1.509 1.029 3.186", "O -2.849 -0.749 1.996", "O -0.516 -0.111 1.196", "O 1.416 1.977 -0.727", "O 0.491 2.700 2.946", "O -0.652 3.376 0.549", "H 1.794 -0.540 1.200", "H -1.763 -2.153 1.242", "H 0.833 -3.724 -0.324", "H 0.382 -4.727 -3.030", "H -1.580 -3.864 -1.894", "H 0.070 -2.428 -4.485", "H 0.999 0.110 -3.550", "H -1.392 0.178 -3.618", "H 0.972 1.152 -1.002", "H 3.287 1.314 1.828", "H 1.269 2.178 2.612", "H 1.671 -2.746 -1.318", "H -0.741 1.685 3.159", "H -0.932 4.290 0.389", "H 2.128 1.516 0.791", "H 0.681 2.542 -0.399", "H 0.802 3.227 3.698", "H -0.241 3.361 1.447", "H -1.830 2.230 0.688", "H -1.040 0.260 -1.073"], "saddle 7": ["O 1.428 -1.475 -0.171", "Si -0.091 -1.492 -0.750", "O -1.225 -2.262 0.131", "N 0.165 -2.920 -1.963", "Si -0.926 -2.977 -3.431", "N -0.547 -1.558 -4.294", "Si -0.418 0.003 -3.552", "N -0.592 -0.287 -1.858", "O 1.202 2.864 2.756", "O -2.250 1.483 2.217", "P -1.178 0.320 2.095", "O -0.098 0.600 3.249", "O -1.851 -0.986 2.392", "O -0.481 0.376 0.749", "O 1.622 1.987 0.258", "O -1.242 3.905 2.082", "O 2.158 -0.926 2.359", "H 1.640 -1.195 0.758", "H -1.528 -1.860 0.989", "H 0.083 -3.784 -1.409", "H -0.588 -4.182 -4.209", "H -2.281 -3.042 -2.855", "H -0.203 -1.668 -5.249", "H 0.881 0.600 -3.954", "H -1.492 0.948 -3.946", "H 2.386 1.412 0.103", "H 1.953 3.173 3.284", "H -0.328 3.716 2.400", "H 1.144 -2.913 -2.282", "H 0.397 1.468 3.149", "H 1.436 -0.426 2.791", "H 1.551 2.622 1.856", "H 0.859 1.367 0.396", "H -1.629 4.498 2.744", "H 2.918 -0.325 2.375", "H -1.890 2.424 2.146", "H -0.982 0.513 -1.356"], "saddle 8": ["O -0.531 -1.773 0.477", "Si 0.057 -0.791 -0.696", "O -0.011 -1.039 -2.335", "N 1.618 -2.105 -0.758", "Si 2.946 -1.859 -1.940", "N 3.358 -0.198 -1.828", "Si 2.380 1.127 -1.316", "N 1.166 0.520 -0.193", "O 1.796 -0.215 2.572", "O -3.043 2.070 0.034", "P -1.701 1.751 -0.522", "O -1.535 2.326 -2.009", "O -0.522 2.305 0.337", "O -1.412 0.246 -0.723", "O -2.475 -0.994 2.180", "O -0.663 0.982 2.949", "O -4.644 0.177 1.090", "H -1.313 -1.468 1.002", "H -0.717 -0.555 -2.788", "H 1.991 -2.152 0.198", "H 2.422 -2.314 -3.243", "H 4.108 -2.691 -1.558", "H 4.308 0.039 -2.125", "H 1.632 1.774 -2.417", "H 3.225 2.126 -0.627", "H 1.592 0.267 0.721", "H 2.459 0.307 3.047", "H 0.929 0.211 2.792", "H 1.187 -3.025 -0.911", "H -1.774 3.263 -2.109", "H -5.034 -0.341 0.370", "H -2.723 -1.669 2.828", "H -3.326 -0.634 1.813", "H -1.332 0.295 2.725", "H -0.660 1.574 2.173", "H -4.111 0.883 0.643", "H 0.350 1.577 0.150"]}, "run_times": ["search by a learned potential (OrbMol-v2) plus a model of solvation (37 atoms): 876 s on 32 vCPUs (AMD EPYC).", "convergence of saddles, with the descents to their ends, by B3LYP-D4 in C-PCM water, in PySCF, 10 runs (37 atoms): 661 to 1,631 s each on 16 vCPUs (AMD EPYC).", "relaxation of the lowest candidates by B3LYP-D4 in C-PCM water, in PySCF, 11 runs (37 atoms): 120 to 1,176 s each on 16 vCPUs (AMD EPYC, Intel Xeon).", "vibrations by B3LYP-D4 in C-PCM water, in PySCF, 34 runs (37 atoms): 812 to 1,658 s each on 32 vCPUs (AMD EPYC, Intel Xeon).", "def2-TZVPD single points in PySCF, in four functionals in SMD water, and in ωB97M-V also in C-PCM and a vacuum, 19 runs (37 atoms): 607 to 1,279 s each on 16 vCPUs (AMD EPYC, Intel Xeon).", "search by a learned potential (OrbMol-v2) plus a model of solvation, 4 runs (17 to 20 atoms): 175 to 636 s each on 16 vCPUs (AMD EPYC, Intel Xeon).", "relaxation of the lowest candidates by B3LYP-D4 in C-PCM water, in PySCF, 4 runs (17 to 20 atoms): 146 to 228 s each on 8 vCPUs (AMD EPYC).", "vibrations by B3LYP-D4 in C-PCM water, in PySCF, 4 runs (17 to 20 atoms): 211 to 352 s each on 16 vCPUs (AMD EPYC, Intel Xeon).", "def2-TZVPD single points in PySCF, in four functionals in SMD water, and in ωB97M-V also in C-PCM and a vacuum, 5 runs (3 to 20 atoms): 18 to 464 s each on 4 vCPUs (AMD EPYC, Intel Xeon).", "search by a learned potential (OrbMol-v2) plus a model of solvation (3 atoms): 10 s on 4 vCPUs (AMD EPYC).", "relaxation of the lowest candidates by B3LYP-D4 in C-PCM water, in PySCF (3 atoms): 17 s on 4 vCPUs (AMD EPYC).", "vibrations by B3LYP-D4 in C-PCM water, in PySCF (3 atoms): 7 s on 4 vCPUs (AMD EPYC)."]}